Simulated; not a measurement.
{"formula": "AlF3", "space_group": "R-3c", "property": "a dopant's or impurity's charge states, levels and formation energy", "of": {"defect": "interstitial Ni"}, "series": ["Guests between the atoms in AlF3 (R-3c)", "Ni between the atoms in different crystals"], "results": {"r²SCAN": {"method": {"name": "r²SCAN supercell at one k-point, searched from several starting structures in PBEsol, corrected for its size, and set against HSE06's band edges, with the energies of the states that are stable or nearly so from a larger supercell of 152 atoms", "program": "VASP 6.6.1 for the supercells and the alignment of the band edges, and our DFT code for the host's permittivities, gap in HSE06 and competing phases, with our own scripts for the search, the relaxations and the size correction", "known_error": "As it's run here, against 10 measured levels of interstitials (all in Si or Ge), this method was 0.08 eV off on average, or 7% of the gap (18% at worst), where guessing mid-gap is 27% off. Any that it didn't find in the gap (2) count as at its edge. That passed our mark. The tests of the method as it's run here weren't blind: the calculation, and our rules for which values count, were refined after results on those cases had been seen, though nothing was fitted to them. Formation energies were checked only for 8 interstitial 3d metals in Si, and were 0.43 eV (16%) from measured ones on average, and mostly too low.", "formation_energies": "They are VASP's, all lowered by 0.08 eV, which is our DFT code's difference from it on single points at a charge of +1, each with its own elements. That is because VASP's PAW files here are lighter. At a charge of +2 the shifted energy still lies about 0.14 eV above our DFT code's."}, "values": {"host_band_gap_in_HSE06_eV": 10.52, "stable_charges": [2, 1, 0, -1, -2], "transition_levels": [{"charges": "+2/+1", "above_valence_band_eV": 5.0, "below_conduction_band_eV": 5.52}, {"charges": "+1/0", "above_valence_band_eV": 8.46, "below_conduction_band_eV": 2.05}, {"charges": "0/-1", "above_valence_band_eV": 8.92, "below_conduction_band_eV": 1.6}, {"charges": "-1/-2", "above_valence_band_eV": 9.6, "below_conduction_band_eV": 0.92}], "formation_energy_with_fermi_level_at_valence_band_top_eV": {"+4": -6.27, "+3": -7.03, "+2": -7.2, "+1": -2.2, "0": 6.26, "-1": 15.18, "-2": 24.77}, "formation_energy_with_fermi_level_in_mid_gap_eV": 3.06, "growth_for_these_energies": {"favours_the_defect": "most", "chemical_potentials_from_elements_at_0_K_eV": {"Ni": 0.0}, "in_equilibrium_with": ["elemental Ni"]}, "unpaired_electrons": {"+2": 2, "+1": 1, "0": 0, "-1": 1, "-2": 0}, "capture_of_a_carrier": {"charge_before": 2, "captures": "electron", "zero_phonon_line_eV": 5.52, "relaxation_energy_eV": 2.07, "mean_phonon_energy_meV": 61, "huang_rhys_factor": 33.9, "classical_barrier_to_nonradiative_capture_eV": 1.44, "emission_peak_if_radiative_eV": 3.45, "emission_width_at_300_K_eV": 0.92}, "further_charges_may_be_stable": true}, "bader_charges": {"method": "Bader's partition of r²SCAN's density in our DFT code, on VASP's structures and spins, in units of e. They are usually much smaller than formal charges.", "by_the_cell's_charge": {"+2": {"guest": 1.49, "nearest_neighbours": [{"element": "F", "count": 6, "mean_charge": -0.84, "in_the_perfect_crystal": -0.89}]}, "+1": {"guest": 0.84, "nearest_neighbours": [{"element": "F", "count": 3, "mean_charge": -0.87, "in_the_perfect_crystal": -0.89}]}, "0": {"guest": 0.17, "nearest_neighbours": [{"element": "F", "count": 2, "mean_charge": -0.87, "in_the_perfect_crystal": -0.89}]}, "−1": {"guest": -0.51, "nearest_neighbours": [{"element": "Al", "count": 2, "mean_charge": 2.53, "in_the_perfect_crystal": 2.66}, {"element": "F", "count": 2, "mean_charge": -0.87, "in_the_perfect_crystal": -0.89}]}, "−2": {"guest": -1.14, "nearest_neighbours": [{"element": "Al", "count": 2, "mean_charge": 2.47, "in_the_perfect_crystal": 2.66}, {"element": "F", "count": 1, "mean_charge": -0.86, "in_the_perfect_crystal": -0.89}]}}}, "second_code": {"method": "Our DFT code repeated the stable states in r²SCAN as single points on VASP's structures and spins, with its own PAW files and its own energies of the elements. It then searched each for a lower electronic state, with the spin free and the atoms held. The structures, the band edges, any change in a larger supercell and any hydrogen-like estimate are taken from the first calculation, so those aren't checked.", "levels_above_valence_band": {"(+2/+1)": {"VASP_eV": 5.0, "dft_eV": 5.13, "difference_as_percent_of_the_gap": 1.3}, "(+1/0)": {"VASP_eV": 8.46, "dft_eV": 8.52, "difference_as_percent_of_the_gap": 0.6}, "(0/−1)": {"VASP_eV": 8.92, "dft_eV": 8.86, "difference_as_percent_of_the_gap": -0.6}, "(−1/−2)": {"VASP_eV": 9.6, "dft_eV": 9.62, "difference_as_percent_of_the_gap": 0.2}}, "formation_energy_from_the_elements_in_mid_gap": {"VASP_eV": 3.13, "dft_eV": 3.06, "difference_as_percent": -2.5}, "search_by_charge": {"+2": "It found no state more than 0.05 eV lower.", "+1": "It found no state more than 0.05 eV lower.", "0": "It found no state more than 0.05 eV lower.", "−1": "It found no state more than 0.05 eV lower.", "−2": "It found no state more than 0.05 eV lower."}}, "g0w0": {"method": "Our DFT code ran G₀W₀ from r²SCAN, without spin–orbit coupling, on the host's own cell, with a k-mesh of 3×3×3, and on the defect's closed shells, with the supercell's 64 sites and one k-point. A closed shell's quasiparticle gives the level with the atoms held, and our own code corrects that for the cell's size, taking its charge as a point. VASP's energy of the relaxation that follows is added where an electron leaves, and subtracted where one arrives. A level that takes several electrons at once is the mean of its steps. These levels weren't converged in the cell's size or checked against measurements, and a d or f level can depend strongly on the functional from which G₀W₀ starts.", "host's_gap_eV": 13.68, "levels": {"(+1/0)": {"r²SCAN's_level_as_percent_of_HSE06's_gap": 80, "G₀W₀'s_level_above_its_valence_band_eV": 11.1, "as_percent_of_its_gap": 81, "steps": [{"from_charge": 0, "to_charge": 1, "G₀W₀'s_level_with_the_atoms_held_eV": 8.63, "r²SCAN's_relaxation_energy_eV": 2.5, "change_in_a_larger_supercell_eV": -0.04}]}, "(0/−1)": {"r²SCAN's_level_as_percent_of_HSE06's_gap": 85, "G₀W₀'s_level_above_its_valence_band_eV": 11.3, "as_percent_of_its_gap": 83, "steps": [{"from_charge": 0, "to_charge": -1, "G₀W₀'s_level_with_the_atoms_held_eV": 13.64, "r²SCAN's_relaxation_energy_eV": 2.39, "change_in_a_larger_supercell_eV": 0.05}]}, "(−1/−2)": {"r²SCAN's_level_as_percent_of_HSE06's_gap": 91, "G₀W₀'s_level_above_its_valence_band_eV": 12.28, "as_percent_of_its_gap": 90, "steps": [{"from_charge": -2, "to_charge": -1, "G₀W₀'s_level_with_the_atoms_held_eV": 10.82, "r²SCAN's_relaxation_energy_eV": 1.5, "change_in_a_larger_supercell_eV": -0.04}]}}}}, "HSE06": {"method": {"name": "HSE06 supercell at one k-point, with the atoms relaxed from where r²SCAN left them after a search in PBEsol, and also from where the other hybrid did, and corrected for its size, with r²SCAN's changes of energy in a larger supercell of 152 atoms", "program": "Our DFT code, after the semilocal runs in VASP 6.6.1, with our own scripts for the search, the relaxations and the size correction", "known_error": "As it's run here, against 9 measured levels of interstitials (all in Si or Ge), this method was 0.13 eV off on average, or 12% of the gap (28% at worst), where guessing mid-gap is 26% off. Any that it didn't find in the gap (2) count as at its edge. That missed our pass mark, since it lacked over a fifth of the levels. It gave no value for 1 more. The tests of the method as it's run here weren't blind: the calculation, and our rules for which values count, were refined after results on those cases had been seen, though nothing was fitted to them."}, "values": {"host_band_gap_eV": 10.54, "stable_charges": [2, 1, -1, -2], "transition_levels": [{"charges": "+2/+1", "above_valence_band_eV": 4.9, "below_conduction_band_eV": 5.64}, {"charges": "+1/-1", "above_valence_band_eV": 8.8, "below_conduction_band_eV": 1.75}, {"charges": "-1/-2", "above_valence_band_eV": 9.97, "below_conduction_band_eV": 0.57}], "capture_of_a_carrier": {"charge_before": 2, "captures": "electron", "zero_phonon_line_eV": 5.64, "relaxation_energy_eV": 2.0, "mean_phonon_energy_meV": 60, "huang_rhys_factor": 33.1, "classical_barrier_to_nonradiative_capture_eV": 1.66, "emission_peak_if_radiative_eV": 3.64, "emission_width_at_300_K_eV": 0.9}}}, "DD-RSH-CAM": {"method": {"name": "DD-RSH-CAM supercell at one k-point, with the atoms relaxed from where r²SCAN left them after a search in PBEsol, and also from where the other hybrid did, and corrected for its size, with r²SCAN's changes of energy in a larger supercell of 152 atoms", "program": "Our DFT code, after the semilocal runs in VASP 6.6.1, with our own scripts for the search, the relaxations and the size correction", "known_error": "As it's run here, against 9 measured levels of interstitials (all in Si or Ge), this method was 0.23 eV off on average, or 20% of the gap (54% at worst), and mostly too high, where guessing mid-gap is 26% off. Any that it didn't find in the gap (2) count as at its edge. That missed our pass mark, since it lacked over a fifth of the levels. It gave no value for 1 more. The tests of the method as it's run here weren't blind: the calculation, and our rules for which values count, were refined after results on those cases had been seen, though nothing was fitted to them."}, "values": {"host_band_gap_eV": 15.53, "stable_charges": [3, 2, 1, -1, -2], "transition_levels": [{"charges": "+3/+2", "above_valence_band_eV": 2.0, "below_conduction_band_eV": 13.53}, {"charges": "+2/+1", "above_valence_band_eV": 9.12, "below_conduction_band_eV": 6.4}, {"charges": "+1/-1", "above_valence_band_eV": 12.68, "below_conduction_band_eV": 2.85}, {"charges": "-1/-2", "above_valence_band_eV": 14.89, "below_conduction_band_eV": 0.64}], "capture_of_a_carrier": {"charge_before": 1, "captures": "hole", "zero_phonon_line_eV": 9.12, "relaxation_energy_eV": 1.77, "mean_phonon_energy_meV": null, "huang_rhys_factor": null, "classical_barrier_to_nonradiative_capture_eV": null, "emission_peak_if_radiative_eV": 7.36, "emission_width_at_300_K_eV": null}}}}, "agreement": "The functionals r²SCAN, HSE06 and DD-RSH-CAM agree that this defect can turn positive (a donor level) or negative (an acceptor level), but not on its charges: in r²SCAN it is stable at a charge of +2, +1, 0, −1 and −2; in HSE06 at +2, +1, −1 and −2; in DD-RSH-CAM at +3, +2, +1, −1 and −2. A level counts here however deep it is, and needn't dope the crystal. Further charges may be stable in r²SCAN. Of the levels that can be compared, (+2/+1) differs most: r²SCAN, HSE06 and DD-RSH-CAM put it 48%, 46% and 59% of the way up their gaps, and differ by 13% of the gap. These results aren't independent: the hybrids start from r²SCAN's structures and spins, or from each other's, and try no other charge, and r²SCAN takes HSE06's band edges. At a charge of +3 their spins differ, with a net moment of 1 μB in r²SCAN, 3 μB in HSE06 and 3 μB in DD-RSH-CAM.", "formation_energy_from_the_elements_in_mid_gap": {"about": "The guest comes from its element at 0 K, and any atom that it replaces returns to its own, so no compound limits their chemical potentials. The Fermi level is in the middle of HSE06's gap, and each method has its own lowest charge there. The elements have r²SCAN's structures and magnetic orders in each method, but for weak moments and moves worth under 0.05 eV, and any change that r²SCAN found in a larger supercell is added in each. Unless it's noted otherwise, the r²SCAN and rev-vdW-DF2 values are VASP's, shifted by our DFT code's difference from it on single points in r²SCAN. The HSE06 value comes from the same code and supercells as its levels, with no dispersion forces. The rev-vdW-DF2 value comes from single points in VASP on r²SCAN's structures and spins, at each charge within 0.5 eV of the lowest in r²SCAN. HSE06's and rev-vdW-DF2's formation energies haven't been checked against measurements. HSE06's value rests on elemental Ni, and a hybrid is poorly suited to a magnetic metal.", "r²SCAN": {"program": "VASP, shifted towards our DFT code", "charge": 1, "energy_eV": 3.06}, "HSE06": {"program": "our DFT code", "charge": 1, "energy_eV": 2.21, "by_charge_with_fermi_level_at_valence_band_top_eV": {"+2": -7.96, "+1": -3.06, "−1": 14.53, "−2": 24.5}}, "rev-vdW-DF2": {"program": "VASP, shifted towards our DFT code", "charge": 1, "energy_eV": 3.6}, "agreement": {"on_the_sign": "they agree", "spread_eV": 1.39, "spread_as_percent_of_the_mean_size": 47}}, "explaining_quantities": {"about": "These are for the first supercell, and the charges that came out stable, except those whose energy is only an estimate. Each functional relaxes from the last one's structure, and stops once it's predicted to gain under 8 meV more (16 in r²SCAN, after its first step), so distances may be a few hundredths of an Å off its own minimum, or still the last one's. One k-point can split bonds that should be equal, by as much as 6% for a soft centre in a narrow gap, and so a splitting of that size doesn't show a real distortion. A guest's move off its site may be false too. Orbitals are Kohn–Sham ones at the supercell's one k-point, which misses the band edges, and count from that functional's own valence-band top with no correction for the cell's charge, so they aren't transition levels. The nearest atoms needn't all be bonded.", "host_band_edges_on_r²SCAN's_structure_with_the_mean_potentials_aligned": {"r²SCAN": {"valence_band_top_eV": 0.0, "conduction_band_bottom_eV": 9.08}, "HSE06": {"valence_band_top_eV": -1.18, "conduction_band_bottom_eV": 9.34}}, "host_static_permittivity_in_r²SCAN_principal_values": [4.7, 4.7, 5.0], "r²SCAN": {"moments_and_shares": "within VASP's atomic spheres", "by_charge": {"+2": {"nearest_atoms_Å": {"F": [2.01, 2.01, 2.01, 2.03, 2.03, 2.03]}, "largest_move_of_a_host_atom_Å": 0.2, "the_cell's_moment_μB": 2, "moment_on_the_guest_μB": 1.77, "highest_filled_orbital": {"eV": 0.71, "percent_on_the_guest": 89}, "lowest_empty_orbital": {"eV": 4.05, "percent_on_the_guest": 90}}, "+1": {"no_atom_moved_in_this_functional": true, "nearest_atoms_Å": {"F": [2.02, 2.03, 2.1, 2.47, 2.47]}, "largest_move_of_a_host_atom_Å": 0.1, "the_cell's_moment_μB": 1, "moment_on_the_guest_μB": 0.96, "highest_filled_orbital": {"eV": 6.31, "percent_on_the_guest": 97}, "lowest_empty_orbital": {"eV": 7.46, "percent_on_the_guest": 96}}, "0": {"nearest_atoms_Å": {"F": [1.87, 1.9, 2.53], "Al": [2.5]}, "largest_move_of_a_host_atom_Å": 0.41, "the_cell's_moment_μB": 0, "highest_filled_orbital": {"eV": 6.94, "percent_on_the_guest": 95}, "lowest_empty_orbital": {"eV": 9.09, "percent_on_the_guest": 51}}, "-1": {"nearest_atoms_Å": {"F": [1.97, 2.39], "Al": [2.31, 2.31]}, "largest_move_of_a_host_atom_Å": 3.16, "the_cell's_moment_μB": 1, "moment_on_the_guest_μB": 0.95, "highest_filled_orbital": {"eV": 5.65, "percent_on_the_guest": 96}, "lowest_empty_orbital": {"eV": 7.16, "percent_on_the_guest": 94}}, "-2": {"nearest_atoms_Å": {"F": [1.98, 2.58], "Al": [2.18, 2.19]}, "largest_move_of_a_host_atom_Å": 3.14, "the_cell's_moment_μB": 0, "highest_filled_orbital": {"eV": 7.52, "percent_on_the_guest": 96}, "lowest_empty_orbital": {"eV": 9.77, "percent_on_the_guest": 21}}}}, "HSE06": {"moments_and_shares": "Hirshfeld's and Voronoi's, in our DFT code", "by_charge": {"+2": {"nearest_atoms_Å": {"F": [2.02, 2.02, 2.02, 2.03, 2.03, 2.03]}, "largest_move_of_a_host_atom_Å": 0.18, "the_cell's_moment_μB": 2, "moment_on_the_guest_μB": 1.8, "highest_filled_orbital": {"eV": 0.16, "percent_on_the_guest": 78}, "lowest_empty_orbital": {"eV": 6.63, "percent_on_the_guest": 87}}, "+1": {"nearest_atoms_Å": {"F": [2.04, 2.04, 2.14, 2.47, 2.47]}, "largest_move_of_a_host_atom_Å": 0.1, "the_cell's_moment_μB": 1, "moment_on_the_guest_μB": 0.95, "highest_filled_orbital": {"eV": 5.81, "percent_on_the_guest": 93}, "lowest_empty_orbital": {"eV": 10.31, "percent_on_the_guest": 54}}, "-1": {"nearest_atoms_Å": {"F": [1.94, 2.4], "Al": [2.32, 2.32]}, "largest_move_of_a_host_atom_Å": 3.16, "the_cell's_moment_μB": 1, "moment_on_the_guest_μB": 0.97, "highest_filled_orbital": {"eV": 5.47, "percent_on_the_guest": 36}, "lowest_empty_orbital": {"eV": 10.07, "percent_on_the_guest": 80}}, "-2": {"nearest_atoms_Å": {"F": [1.98, 2.56], "Al": [2.18, 2.19]}, "largest_move_of_a_host_atom_Å": 3.16, "the_cell's_moment_μB": 0, "highest_filled_orbital": {"eV": 7.47, "percent_on_the_guest": 86}, "lowest_empty_orbital": {"eV": 11.21, "percent_on_the_guest": 10}}}}, "DD-RSH-CAM": {"moments_and_shares": "Hirshfeld's and Voronoi's, in our DFT code", "by_charge": {"+3": {"nearest_atoms_Å": {"F": [1.79, 1.79, 1.79, 2.0, 2.03, 2.03]}, "largest_move_of_a_host_atom_Å": 2.08, "the_cell's_moment_μB": 3, "moment_on_the_guest_μB": 2.62, "highest_filled_orbital": {"eV": 0.1, "percent_on_the_guest": 0}, "lowest_empty_orbital": {"eV": 10.23, "percent_on_the_guest": 89}}, "+2": {"nearest_atoms_Å": {"F": [2.03, 2.03, 2.03, 2.06, 2.05, 2.06]}, "largest_move_of_a_host_atom_Å": 0.17, "the_cell's_moment_μB": 2, "moment_on_the_guest_μB": 1.89, "highest_filled_orbital": {"eV": -0.23, "percent_on_the_guest": 0}, "lowest_empty_orbital": {"eV": 14.71, "percent_on_the_guest": 33}}, "+1": {"nearest_atoms_Å": {"F": [2.11, 2.11, 2.24, 2.45, 2.45, 2.52, 2.52, 2.52, 2.56, 2.57]}, "largest_move_of_a_host_atom_Å": 0.07, "the_cell's_moment_μB": 1, "moment_on_the_guest_μB": 0.97, "highest_filled_orbital": {"eV": 5.71, "percent_on_the_guest": 94}, "lowest_empty_orbital": {"eV": 15.46, "percent_on_the_guest": 22}}, "-1": {"nearest_atoms_Å": {"F": [1.9, 2.43], "Al": [2.33, 2.34]}, "largest_move_of_a_host_atom_Å": 3.26, "the_cell's_moment_μB": 1, "moment_on_the_guest_μB": 0.99, "highest_filled_orbital": {"eV": 7.56, "percent_on_the_guest": 33}, "lowest_empty_orbital": {"eV": 16.1, "percent_on_the_guest": 7}}, "-2": {"nearest_atoms_Å": {"F": [1.95, 2.53], "Al": [2.29, 2.31]}, "largest_move_of_a_host_atom_Å": 3.23, "the_cell's_moment_μB": 0, "moment_on_the_guest_μB": 0.65, "highest_filled_orbital": {"eV": 10.64, "percent_on_the_guest": 32}, "lowest_empty_orbital": {"eV": 15.98, "percent_on_the_guest": 14}}}}}, "structure": {"host": {"relaxed_in": "r²SCAN", "relaxed_by": "our DFT code", "cell": {"a": 4.884, "c": 12.484}, "sites": [["Al", "6b", 0, 0, 0], ["F", "18e", 0.4135, 0, 0.25]], "starting_structure": "a measured one from the Crystallography Open Database"}, "defect_in_r²SCAN": {"supercell_vectors_Å": [[-4.884, -8.459, 0.0], [-9.768, 0.0, 0.0], [-4.884, -2.82, -8.323]], "the_16_nearest_atoms_from_the_guest_by_charge_Å": {"+2": [["F", 0.96, 1.67, 0.58], ["F", -1.93, -0.01, 0.58], ["F", 0.97, -1.66, 0.58], ["F", -0.43, 1.35, -1.45], ["F", -0.95, -1.05, -1.45], ["F", 1.39, -0.3, -1.45], ["Al", 0.0, 0.0, -2.74], ["F", 2.84, -0.02, 0.58], ["F", -1.41, 2.47, 0.58], ["F", -1.44, -2.45, 0.58], ["Al", -0.01, 2.95, -0.47], ["Al", 2.56, -1.47, -0.47], ["Al", -2.55, -1.49, -0.47], ["F", -1.0, 1.06, 2.63], ["F", -0.42, -1.4, 2.63], ["F", 1.43, 0.34, 2.64]], "+1": [["F", -2.02, 0.16, -0.03], ["F", 1.15, -1.67, 0.03], ["F", 1.05, 1.82, 0.0], ["F", -0.95, -0.95, -2.07], ["F", -0.34, -1.3, 2.08], ["F", -0.97, 1.18, 2.08], ["F", 1.51, -0.25, -2.08], ["F", -0.36, 1.53, -2.08], ["F", 1.5, 0.45, 2.08], ["F", -1.32, -2.3, 0.0], ["F", 2.93, 0.11, -0.01], ["F", -1.37, 2.59, 0.01], ["Al", -2.43, -1.33, -1.08], ["Al", 0.07, -2.77, 1.08], ["Al", -2.44, 1.58, 1.08], ["Al", 2.59, -1.32, -1.08]], "0": [["F", 1.45, -1.19, 0.03], ["F", -1.79, 0.63, -0.05], ["Al", 0.14, -2.27, 1.04], ["F", -0.26, -0.99, 2.32], ["F", -0.82, -0.64, -2.31], ["Al", -2.15, -0.96, -1.08], ["F", 1.29, 2.32, -0.02], ["F", -1.4, -2.27, -0.02], ["F", 1.73, 0.18, -2.15], ["F", -0.79, 1.62, 2.1], ["F", 1.68, 0.87, 2.05], ["F", -0.16, 1.92, -2.08], ["Al", 2.8, -0.85, -1.11], ["Al", -2.21, 2.02, 1.06], ["Al", 0.25, 0.54, 3.13], ["Al", 0.27, 0.53, -3.17]], "-1": [["F", -0.91, 1.75, 0.02], ["Al", 1.96, -0.72, -0.98], ["Al", -0.39, -2.07, 0.94], ["F", 0.88, 1.13, 1.91], ["F", -1.45, -0.26, -1.99], ["F", -0.98, -0.69, 2.18], ["F", 1.05, 0.47, -2.21], ["F", 2.64, 0.74, 0.03], ["F", -1.99, -1.93, -0.06], ["F", -2.75, 0.47, 0.16], ["F", 1.07, 2.67, -0.29], ["Al", 2.13, 2.15, 1.01], ["Al", -2.96, -0.79, -1.05], ["Al", -0.46, 0.73, 3.13], ["F", -0.9, 2.2, -2.27], ["Al", -0.44, 0.73, -3.18]], "-2": [["F", -0.89, 1.77, 0.05], ["Al", -0.36, -1.96, 0.89], ["Al", 1.86, -0.67, -0.94], ["F", -1.07, -0.65, 2.25], ["F", 1.09, 0.55, -2.3], ["F", 0.95, 1.26, 2.08], ["F", -1.57, -0.28, -2.17], ["F", -2.74, 0.5, 0.13], ["F", 2.72, 0.79, 0.06], ["F", -2.05, -1.96, -0.09], ["F", 1.07, 2.7, -0.27], ["Al", 2.13, 2.16, 1.03], ["Al", -2.94, -0.77, -1.07], ["Al", -0.45, 0.75, 3.13], ["Al", -0.44, 0.74, -3.17], ["F", -0.92, 2.21, -2.26]]}}}, "notes": {"on all the methods": ["Charges from +4 to −2 were calculated, in a supercell of 64 atoms whose images lie 9.8 Å apart. There, at one mean-value k-point, away from Γ, VASP relaxed 115 defect structures with PBEsol, and then, with r²SCAN, the best at each charge that the defect held. A relaxation stops, often at its first step in the second functional, once it is predicted to gain under 4 meV more in the first or 8 meV in the second (16 after its first step), and that gain is counted. One that runs out of steps may have up to 50 meV left. The size correction (after Kumagai and Oba) uses a static permittivity of 4.7 to 5.0 by axis. Of the structures in PBEsol, 56 began from random places, at charges of +3, +2, +1, 0, −1 and −2, and one of these came to no usable end. Where PBEsol left other forms near the best there, the lowest few were relaxed in r²SCAN too. Last, twelve in PBEsol began from the best structure of a nearby charge, which led to a lower state at a charge of −1. That stage, with its finds carried to nearby charges, lowered the first supercell's own state by 0.45 eV at −1 and 1.20 eV at −2.", "Only its likeliest places and some random ones were calculated, so a lower one may have been missed.", "A guest that takes a host atom's site, and leaves that atom between the others, can count as this defect too, but the search often misses such forms. The values aren't compared with those of the two as separate defects, which may cost less.", "Only the nearest neighbours are listed, so longer bonds may be left out.", "Every value leaves out spin–orbit coupling, which in r²SCAN hardly changes the host's gap.", "The host was relaxed with its symmetry kept. On a coarser k-mesh that both codes took, VASP's gap with the supercell's PAW files differs from our DFT code's in HSE06 by −0.041 eV (−0.4%), and in DD-RSH-CAM by −0.172 eV (−1.1%). The conduction-band bottom is set by our DFT code's gap, so depths below it from VASP's cells would change by as much against VASP's own.", "DD-RSH-CAM's share of exact exchange comes from the electronic permittivity in r²SCAN, and wasn't made self-consistent. Fitted to the screening in the random-phase approximation on r²SCAN's bands, its inverse range is 1.55 Å⁻¹.", "The search can still miss a lower structure. In 91 settled defects of a random sample, twelve further random starting structures at each charge that they held lowered the least energy at some Fermi level by over 0.1 eV in 11, in r²SCAN's first supercell. The median of those falls was 0.4 eV (17% of the gap), and the largest 1.9 eV. Counting unstable charges too, 27 of 424 states fell by over 0.1 eV. This record's values include no such further random structures.", "At a charge of −1, the search's last stage replaced its earlier state, for a gain of under 0.5 eV. That earlier state could still be the lower in a larger supercell or a hybrid.", "To scale any error here, 0.1 eV is 0.95% of this crystal's gap in HSE06. The tests and other runs of ours that the methods' notes cite mostly used earlier builds of the programs."], "on r²SCAN": ["At a charge of +3, HSE06's search found another spin lower, by up to 0.21 eV. That may not have been run or counted in r²SCAN, so its energy there may be too high, and a level wrong or missing.", "Aligned by the mean electrostatic potential, HSE06's valence-band top lies 1.18 eV below r²SCAN's, and its conduction-band bottom 0.26 eV above r²SCAN's, whose gap is 9.08 eV with the supercell's settings. Unless it is said below, a deep level stays put while those edges move, so its depth changes by that edge's shift.", "With r²SCAN, VASP also relaxed the states that are stable or nearly so in a larger supercell, of 152 atoms whose images lie 12.5 Å apart, and corrected them likewise. That changed their energies by +0.31 eV at +3, −0.04 eV at +2, −0.01 eV at +1, −0.06 eV at 0, −0.01 eV at −1 and −0.05 eV at −2. The results include those changes, while the structures and the relaxation that follows a capture are the first cell's. Any other charge takes the change of the nearest one that was repeated. Counting from the valence-band top, the first cell alone gave (+3/+2) at 0.19 eV; (+2/+1) at 4.97 eV; (+1/0) at 8.50 eV; (0/−1) at 8.87 eV; (−1/−2) at 9.64 eV.", "At a charge of +2, with two unpaired electrons and 89% of the atoms' spin on one Ni, it has 6 F at 2.02 Å. At a charge of +1, with one unpaired electron and 97% of the atoms' spin on one Ni, it has 3 F at 2.02 to 2.10 Å. At a charge of 0, it has 2 F at 1.88 Å. At a charge of −1, with one unpaired electron and 94% of the atoms' spin on one Ni, it has 2 F at 1.97 to 2.39 Å and 2 Al at 2.31 Å, and one F atom has moved 3.2 Å off its site. At a charge of −2, it has 1 F at 1.98 Å and 2 Al at 2.19 Å, and one F atom has moved 3.1 Å off its site.", "At a charge of +2 the defect can capture an electron from the conduction-band bottom, which frees 5.52 eV. The atoms then move, by 4.9 amu^½ Å in mass-weighted distance, and give 2.07 eV to phonons, so the emission peaks at 3.45 eV. Of that relaxation, 0.71 eV is the correction for the cell's size, mostly for the ions' polarisation beyond it. The motion and its forces are only those within the cell. By the forces that set off that motion, the phonons' mean energy is 61 meV, and so the Huang–Rhys factor is 34. That makes the band 0.83 eV wide at half its height in the cold, and 0.92 eV at 300 K. The two states' parabolas cross 1.4 eV up, which is the classical barrier to capture without light. Any error in HSE06's gap passes into these energies. Stiff modes rule the phonons' mean energy, so the Huang–Rhys factor is a lower bound. This isn't the light of a transition within Ni's own d or f shells, which wasn't calculated. In our tests of an earlier version of this method in GaN, emission peaks were 0.15 to 0.9 eV too low, or 4 to 26% of its gap.", "Where Ni has a partly filled d or f shell, its levels are less sure, since r²SCAN misplaces such a shell.", "With the Fermi level less than 3.60 eV above the valence-band top its energy is below zero, so it would form until it had pushed the Fermi level back.", "The size correction reaches 6.2 eV in the first supercell, so the energy at a charge of +4, +3 and +2 is less sure. HSE06 often makes so wide a gap too narrow, by a few tenths of an eV or, in the widest, by over 2 eV, so levels may lie further from one edge or both than is given, and one just inside the true gap may be missed. The edges' error also passes into the formation energies of charged states, and of those with a shallow or localised carrier.", "The chemical potentials rest on energies at 0 K in r²SCAN, by our DFT code, of the elements, the host and any competing phases, each relaxed within its symmetry and searched for lower magnetic states in small cells. Those phases were picked from lists of known and predicted crystals by earlier calculations and learned potentials' estimates, so one may have been missed. Unmeasured cells that seem to be only the host with a little of the guest weren't counted."], "on HSE06": ["Our DFT code then relaxed the perfect cell and ten of the defect's structures in HSE06, on the same lattice. The perfect cell's atoms moved by up to 0.01 Å, which gained 0.02 eV, and the defect's structures were given the same moves beforehand. The valence-band top and the gap of 10.54 eV are HSE06's by our DFT code for the crystal's own cell, whose atoms were relaxed likewise, but on a k-mesh and with its symmetry kept. That widened the gap by 0.03 eV.", "At each structure's end our DFT code searched for a lower electronic state, with the net spin free. The atoms were held in that search, so it can miss a state that is lower only once they have moved. At a charge of +3 the state that counts is that search's, with three unpaired electrons, and lies 0.21 eV below the state with one unpaired electron from which the search began, which is part of its gain on relaxing.", "At a charge of +3 the defect was also relaxed from the structure and spin that it has in DD-RSH-CAM, which gave no clearly lower state that it holds tightly. At a charge of −2 the defect was also relaxed from the structure and spin that it has in DD-RSH-CAM, which gave no clearly lower state that it holds tightly.", "With r²SCAN, VASP also relaxed the states that are stable or nearly so in a larger supercell, of 152 atoms whose images lie 12.5 Å apart, and corrected them likewise. That changed their energies by +0.31 eV at +3, −0.04 eV at +2, −0.01 eV at +1, −0.06 eV at 0, −0.01 eV at −1 and −0.05 eV at −2. HSE06 wasn't run in that cell, and its energies at those charges are given the same changes. Any other charge takes the change of the nearest one that was repeated.", "As the Fermi level rises through the gap, the defect's charge goes from +2 to +1, then −1, then −2. (+2/+1) lies 4.90 eV above the valence-band top and 5.64 eV below the conduction-band bottom. (+1/−1) lies 8.80 eV above the valence-band top and 1.75 eV below the conduction-band bottom. It takes more than one electron at once (negative U), and there the charge 0 lies 0.20 eV higher. (−1/−2) lies 9.97 eV above the valence-band top and 0.57 eV below the conduction-band bottom.", "Counting from the valence-band top, the study from r²SCAN's energies, in HSE06's gap of 10.52 eV on r²SCAN's structure, has (+2/+1) at 5.00 eV; (+1/0) at 8.46 eV; (0/−1) at 8.92 eV; (−1/−2) at 9.60 eV.", "At a charge of +2, with two unpaired electrons and 90% of the atoms' spin on one Ni, it has 6 F at 2.02 Å. At a charge of +1, with one unpaired electron and 95% of the atoms' spin on one Ni, it has 5 F at 2.04 to 2.47 Å. At a charge of −1, with one unpaired electron and 91% of the atoms' spin on one Ni, it has 1 F at 1.94 Å and 2 Al at 2.32 Å, and one F atom has moved 3.2 Å off its site. At a charge of −2, it has 1 F at 1.98 Å and 2 Al at 2.18 Å, and one F atom has moved 3.2 Å off its site.", "At a charge of 0 it can rearrange, but the best such structure that was found misses being stable by 0.20 eV where it comes nearest: it has 2 F at 1.87 to 1.90 Å.", "The defect's own relaxation in HSE06 gained 0.08 eV at +4, 0.24 eV at +3, 0.01 eV at +2, 0.01 eV at +1, 0.01 eV at 0, 0.02 eV at −1 and 0.02 eV at −2.", "At a charge of +2 the defect can capture an electron from the conduction-band bottom, which frees 5.64 eV. The atoms then move, by 5.0 amu^½ Å in mass-weighted distance, and give 2.00 eV to phonons, so the emission peaks at 3.64 eV. Of that relaxation, 0.71 eV is the correction for the cell's size, mostly for the ions' polarisation beyond it. The motion and its forces are only those within the cell. By the forces that set off that motion, the phonons' mean energy is 60 meV, and so the Huang–Rhys factor is 33. That makes the band 0.82 eV wide at half its height in the cold, and 0.90 eV at 300 K. The two states' parabolas cross 1.7 eV up, which is the classical barrier to capture without light. Any error in HSE06's gap passes into these energies. Stiff modes rule the phonons' mean energy, so the Huang–Rhys factor is a lower bound. This isn't the light of a transition within Ni's own d or f shells, which wasn't calculated. This hybrid's light, as it's calculated here, wasn't checked against measurement.", "Where Ni has a partly filled d or f shell, its levels are less sure, since its starting structures and spins come from semilocal functionals, and a hybrid too can misplace such a shell.", "HSE06 often makes so wide a gap too narrow, by a few tenths of an eV or, in the widest, by over 2 eV, so levels may lie further from one edge or both than is given, and one just inside the true gap may be missed."], "on DD-RSH-CAM": ["Our DFT code then relaxed the perfect cell and eleven of the defect's structures in DD-RSH-CAM, on the same lattice. The perfect cell's atoms moved by up to 0.14 Å, which gained 0.98 eV, and the defect's structures were given the same moves beforehand. The valence-band top and the gap of 15.53 eV are DD-RSH-CAM's by our DFT code for the crystal's own cell, whose atoms were relaxed likewise, but on a k-mesh and with its symmetry kept. That widened the gap by 0.12 eV. DD-RSH-CAM's share of exact exchange falls from 100% at short range to 51% at long range, which is the inverse of the crystal's electronic permittivity, and is half way between at 0.3 Å.", "At each structure's end our DFT code searched for a lower electronic state, with the net spin free. The atoms were held in that search, so it can miss a state that is lower only once they have moved. At a charge of +3 the state that counts is that search's, with three unpaired electrons, and lies 1.18 eV below the state with one unpaired electron from which the search began, which is part of its gain on relaxing. At a charge of 0 the state that counts is that search's, with opposed moments and no net spin, and lies 1.36 eV below the state with no net spin from which the search began, which is part of its gain on relaxing. At a charge of −2 the state that counts is that search's, with opposed moments and no net spin, and lies 0.46 eV below the state with no net spin from which the search began, which is part of its gain on relaxing.", "At a charge of +3 the defect was also relaxed from the structure and spin that it has in HSE06, which gave no clearly lower state that it holds tightly. At a charge of 0 the defect was also relaxed from the structure and spin that it has in HSE06, which gave no clearly lower state that it holds tightly. At a charge of −2 the defect was also relaxed from the structure and spin that it has in HSE06, which gave no clearly lower state that it holds tightly.", "With r²SCAN, VASP also relaxed the states that are stable or nearly so in a larger supercell, of 152 atoms whose images lie 12.5 Å apart, and corrected them likewise. That changed their energies by +0.31 eV at +3, −0.04 eV at +2, −0.01 eV at +1, −0.06 eV at 0, −0.01 eV at −1 and −0.05 eV at −2. DD-RSH-CAM wasn't run in that cell, and its energies at those charges are given the same changes. Any other charge takes the change of the nearest one that was repeated.", "As the Fermi level rises through the gap, the defect's charge goes from +3 to +2, then +1, then −1, then −2. (+3/+2) lies 2.00 eV above the valence-band top and 13.53 eV below the conduction-band bottom. (+2/+1) lies 9.12 eV above the valence-band top and 6.40 eV below the conduction-band bottom. (+1/−1) lies 12.68 eV above the valence-band top and 2.85 eV below the conduction-band bottom. It takes more than one electron at once (negative U), and there the charge 0 lies 0.51 eV higher. (−1/−2) lies 14.89 eV above the valence-band top and 0.64 eV below the conduction-band bottom.", "Counting from the valence-band top, the study from r²SCAN's energies, in HSE06's gap of 10.5 eV, has (+2/+1) at 5.00 eV; (+1/0) at 8.46 eV; (0/−1) at 8.92 eV; (−1/−2) at 9.60 eV. That puts (+2/+1) 5.52 eV, (+1/0) 2.05 eV, (0/−1) 1.60 eV and (−1/−2) 0.92 eV below HSE06's conduction-band bottom.", "At a charge of +2, with two unpaired electrons and 94% of the atoms' spin on one Ni, it has 6 F at 2.03 to 2.06 Å. At a charge of +3, with three unpaired electrons and 87% of the atoms' spin on one Ni, it has 6 F at 1.79 to 2.03 Å, and one Al atom has moved 2.1 Å away from it. At a charge of +1, with one unpaired electron and 97% of the atoms' spin on one Ni, it has 10 F at 2.11 to 2.57 Å. At a charge of −1, with one unpaired electron and 93% of the atoms' spin on one Ni, it has 1 F at 1.90 Å, and one F atom has moved 3.3 Å off its site. At a charge of −2, it has 1 F at 1.95 Å and 2 Al at 2.30 Å, and one F atom has moved 3.2 Å off its site.", "The defect's own relaxation in DD-RSH-CAM gained 1.11 eV at +4, 1.74 eV at +3, 0.13 eV at +2, 0.07 eV at +1, 1.57 eV at 0, 0.25 eV at −1 and 0.76 eV at −2.", "At a charge of +1 the defect can capture a hole from the valence-band top, which frees 9.12 eV. The atoms then move, by 4.6 amu^½ Å in mass-weighted distance, and give 1.77 eV to phonons, so the emission peaks at 7.36 eV. Of that relaxation, 0.69 eV is the correction for the cell's size, mostly for the ions' polarisation beyond it. The motion and its forces are only those within the cell. Any error in DD-RSH-CAM's gap passes into these energies. So this capture's relaxation probably includes a step from one well to another, which one pair of parabolas doesn't describe, and no phonon energy, Huang–Rhys factor, barrier or width is given. This isn't the light of a transition within Ni's own d or f shells, which wasn't calculated. This hybrid's light, as it's calculated here, wasn't checked against measurement.", "Where Ni has a partly filled d or f shell, its levels are less sure, since its starting structures and spins come from semilocal functionals, and a hybrid too can misplace such a shell.", "In the study in r²SCAN, the last hole at a charge of +3 is bound hardly more deeply, if at all, than one that traps itself in the perfect crystal, which gains 1.62 eV with its self-interaction avoided. So it may belong or pass to the host, and that charge may not be stable. In our tests on seven alkali halides, DD-RSH-CAM's gap was within 0.45 eV of the measured one in five, and 0.8 and 1.3 eV too wide in the two fluorides. So this gap may be too wide, and levels may lie nearer one edge or both than is given.", "At a charge of +3 it has pushed one Al so far that it may have taken that atom's site, and left that atom as the interstitial. The two may then cost less apart."]}, "run_times": ["HSE06 single point, with a search for lower states, in our DFT code, 2 runs (64 to 65 atoms): 109 to 603 s each on 8 vCPUs (AMD EPYC).", "HSE06 relaxation, with a search for lower states, in our DFT code, 12 runs (64 to 65 atoms): 71 to 1,945 s each on 8 vCPUs (AMD EPYC, Intel Xeon).", "HSE06 band edges of the host in our DFT code (8 atoms): 6 s on 16 vCPUs (AMD EPYC).", "HSE06 relaxation of the host's own cell in our DFT code (8 atoms): 19 s on 8 vCPUs (AMD EPYC).", "HSE06 band edges of the host in our DFT code (8 atoms): 10 s on 8 vCPUs (AMD EPYC).", "DD-RSH-CAM single point, with a search for lower states, in our DFT code, 2 runs (64 to 65 atoms): 190 to 808 s each on 8 vCPUs (AMD EPYC).", "DD-RSH-CAM relaxation, with a search for lower states, in our DFT code, 13 runs (64 to 65 atoms): 182 to 5,662 s each on 8 vCPUs (AMD EPYC, Intel Xeon).", "DD-RSH-CAM band edges of the host in our DFT code (8 atoms): 11 s on 16 vCPUs (AMD EPYC).", "DD-RSH-CAM relaxation of the host's own cell in our DFT code (8 atoms): 32 s on 8 vCPUs (AMD EPYC).", "DD-RSH-CAM band edges of the host in our DFT code (8 atoms): 18 s on 8 vCPUs (AMD EPYC).", "HSE06 single point of a reference in our DFT code (1 atoms): 104 s on 8 vCPUs (AMD EPYC).", "r²SCAN single point, with a search for lower states, in our DFT code, 6 runs (64 to 65 atoms): 21 to 141 s each on 8 vCPUs (AMD EPYC, Intel Xeon).", "r²SCAN single point of a reference in our DFT code (1 atoms): 10 s on 8 vCPUs (Intel Xeon).", "G₀W₀ of the host in our DFT code (8 atoms): 5 s on 16 vCPUs (AMD EPYC).", "G₀W₀ of a doped supercell in our DFT code, 2 runs (65 atoms): 63 to 64 s each on 16 vCPUs (Intel Xeon)."]}